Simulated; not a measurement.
{"formula": "HfS2", "space_group": "Fd-3m", "property": "point defect", "of": {"defect": "interstitial H"}, "method": {"name": "r²SCAN supercell at one k-point, searched from several starting structures in PBEsol, corrected for its size, and set against HSE06's band edges", "program": "VASP 6.6.1, with our DFT code for the band edges and the permittivity, and pydefect 0.10.1 for the correction", "known_error": "Hydrogen's levels were 0.07 eV from measured ones on average in eight semiconductors; formation energies were 0.5 eV off for Schottky and Frenkel pairs, nearly all in halides, and a like calculation of neutral oxygen vacancies was 0.8 eV off."}, "notes": ["Charges from +1 to −1 were calculated, in a supercell of 48 atoms whose images lie 10.4 Å apart. There, at one mean-value k-point, away from Γ, VASP relaxed eleven defect structures with PBEsol, and then, with r²SCAN, the best at each charge that the defect held. A relaxation stops, often at its first step in the second functional, once it is predicted to gain under 4 meV more in the first or 8 meV in the second, and that gain is counted. One that runs out of steps may have up to 50 meV left. The size correction (after Kumagai and Oba) uses a static permittivity of 34.", "Only the nearest neighbours are listed, so longer bonds may be left out."], "values": {"host_band_gap_eV": 1.43, "stable_charges": [1, 0], "transition_levels": [{"charges": "+1/0", "above_valence_band_eV": 1.43, "below_conduction_band_eV": 0.0, "kind": "shallow donor"}], "formation_energy_with_fermi_level_at_valence_band_top_eV": {"+1": -0.17, "0": 1.26, "-1": 3.08}, "formation_energy_with_fermi_level_in_mid_gap_eV": 0.55, "growth_for_these_energies": {"favours_the_defect": "most", "chemical_potentials_from_elements_at_0_K_eV": {"H": -0.71}, "in_equilibrium_with": ["H₂ gas at 1000 K and 1 bar"]}}, "structure": {"origin_choice": 2, "cell": {"a": 10.359}, "sites": [["Hf", "16c", 0, 0, 0], ["S", "32e", 0.246, 0.246, 0.246]], "relaxed_in": "r²SCAN", "starting_structure": "a calculated one from the Alexandria database"}, "ground_state": {"method": "r²SCAN", "program": "our DFT code", "energy_above_hull_meV_per_atom": 9, "magnetic_order": "none"}, "notes_on_the_results": {"notes": ["Aligned by the mean electrostatic potential, HSE06's valence-band top lies 0.30 eV below r²SCAN's, and its conduction-band bottom 0.16 eV above r²SCAN's, whose gap is 0.98 eV with the supercell's settings. These values leave out spin–orbit coupling, which narrows the ground state's gap by 0.05 eV. Unless it is said below, a deep level stays put while those edges move, so its depth changes by that edge's shift.", "The level (+1/0) is shallow: no deeper state of its electron was found by a search that began in PBEsol, and a hydrogen-like model with a calculated band mass of 0.37 free-electron masses binds it by under 0.01 eV. No negative state was found to be stable in the gap (though the crossing (+1/−1) lies only 0.19 eV inside the conduction band).", "At a charge of +1, it has 1 S at 1.36 Å.", "At a charge of −1 it or the atoms near it can rearrange, but the best such structure that was found misses being stable by 0.38 eV where it comes nearest: it has 2 Hf at 1.92 Å.", "H₂ is taken as no richer than at 1000 K and 1 bar, and all else is at 0 K. Steam and hydrogen's other gaseous compounds are counted only as solids at 0 K, so in a crystal that hydrogen reduces easily the true formation energy is higher. With the Fermi level less than 0.17 eV above the valence-band top its energy is below zero, so it would form until it had pushed the Fermi level back.", "The remaining notes are on the crystal's structure and ground state.", "The crystal lies 9 meV per atom above another structure of this formula, one from the Materials Project in space group P-3m1.", "At its size, the gap in r²SCAN is typically 20 to 40% too narrow, by our tests, and can be under half the real one."]}, "run_times": {"this_property": ["Our DFT code, HSE06 single point (12 atoms, 4×4×4 k-mesh): 33 s on 16 vCPUs (AMD EPYC).", "Our DFT code, r²SCAN single point with band energies (12 atoms, 4×4×4 k-mesh, bands at 4 k-points): 11 s on 4 vCPUs (AMD EPYC).", "Our DFT code, r²SCAN DFPT Γ-point phonons, permittivity and Born charges with their ground state (12 atoms, 5×5×5 k-mesh, further k-points of its own for the field's response): 56 s on 16 vCPUs (AMD EPYC).", "pydefect, finite-size charge corrections, 11 runs: 2 to 3 s each on 4 vCPUs (AMD EPYC), summing to 29 s.", "Its runs, timed or not, include those on the perfect crystal, and any on an element, but not those behind its hull of competing phases."]}}